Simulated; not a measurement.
{"formula": "Mn5PdPt6", "space_group": "Immm", "property": "magnetic ground state among collinear orders", "method": {"name": "r²SCAN", "program": "dft", "known_error": "On metals of V to Ni other than oxides and halides in our tests, it told rightly whether a magnet has a net moment or is an antiferromagnet in 82 of 96, made strong magnets' net moments 14% too large on average, and gave moments to 13 of 22 that have no magnetic order. Its competing phases and elements may have used any of our builds. Put on one zero, their energies agreed within 0.13 meV per atom in nine of ten, but about one magnetic run in fifty ended in another state."}, "notes": ["The moments are spins alone, and a site's is that within a sphere whose radius is about 0.4 of its atom's shortest bond.", "A label such as Mn1 counts that element's sites, in the structure's order.", "The values with spin–orbit coupling rest on a further run, with no atom moved and the spins started along c. All the others leave it out.", "Plain r²SCAN's moments in the antiferromagnetic metals that we tested were about right where the measured ones are large, but 1 to 2 μB too high where those are about 2 μB or less. Plain r²SCAN also gives moments, small or large, to many metals that have no magnetic order.", "r²SCAN's large moments on Mn made several metals' volumes over 5% too large in our tests."], "caution": "Some of these results are doubtful; see the notes after them.", "structure": {"cell": {"a": 3.954, "b": 7.563, "c": 11.869}, "sites": [["Mn", "2a", 0, 0, 0], ["Mn", "4i", 0, 0, 0.3395], ["Mn", "4j", 0.5, 0, 0.1695], ["Pd", "2d", 0.5, 0, 0.5], ["Pt", "4h", 0, 0.261, 0.5], ["Pt", "8l", 0, 0.2436, 0.1682]], "relaxed_in": "r²SCAN", "starting_structure": "a calculated one from the Alexandria database"}, "values": {"magnetic_order": "antiferromagnetic", "kind_of_order_is_decided_in_this_method": true, "net_moment_μB_per_formula_unit": 0.0, "site_moments_μB": {"Mn1": [3.99, -3.99], "Mn2": [4.09, -4.09], "Mn3": [4.04, -4.04], "Pd": [0.22, -0.22], "Pt1": [0.08, -0.08], "Pt2": [0.04, -0.04]}, "with_spin_orbit": {"sizes_of_spin_moments_μB": {"Mn": {"from": 3.96, "to": 4.08}, "Pd": 0.22}}, "without_it_on_the_same_k_points": {"sizes_of_spin_moments_μB": {"Mn": {"from": 3.98, "to": 4.09}, "Pd": 0.22}}, "list_of_orders": [{"order": "the ground state's order (spins opposed in all of the Mn1–Mn3 pairs at 2.82 Å, all of the Mn2–Mn3 pairs at 2.82 Å and none at 3.78 Å)", "energy_meV_per_magnetic_atom": -204}, {"order": "spins opposed in half of the Mn1–Mn3 pairs at 2.82 Å, all of the Mn2–Mn3 pairs at 2.82 Å and none at 3.78 Å", "energy_meV_per_magnetic_atom": -148}, {"order": "spins opposed in all of the Mn1–Mn3 pairs at 2.82 Å, all of the Mn2–Mn3 pairs at 2.82 Å and all at 3.78 Å", "energy_meV_per_magnetic_atom": -143}, {"order": "parallel spins", "energy_meV_per_magnetic_atom": 0}]}, "ground_state": {"method": "r²SCAN", "program": "dft", "energy_above_hull_meV_per_atom": 0}, "notes_on_the_results": {"notes": ["By their coarse meshes of k-points, the list's energies can be several meV off.", "Spins are opposed in all of the Mn1–Mn3 pairs at 2.82 Å and in all of the Mn2–Mn3 pairs at 2.82 Å. The spins form alternating (100) layers, 2.0 Å apart.", "This is the lowest state found from 35 collinear starts. The list's distances and energies, per Mn, are from rougher runs with fewer k-points, on one structure close to the final one. With the two compared states relaxed and with the full k-points, this state lies 155 meV per Mn below parallel spins. The list leaves out further states, from −136 up."]}}